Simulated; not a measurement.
{"formula": "ScNi5P", "space_group": "P4/mmm", "property": "optical response and colour of a metal", "method": {"name": "r²SCAN", "program": "dft", "known_error": "In our tests on 21 metals, its reflectance near 633 nm missed the measured one by 4 percentage points in the median, but by 19 to 28 in copper, TiN and AuAl₂, and in an earlier test by 38 in VN."}, "notes": ["The spectrum is that of independent particles, without local fields or spin–orbit coupling. The free electrons' damping isn't calculated, but taken as 0.1 eV. The transitions between bands are smeared by 0.1 eV, and their lifetimes, which would smooth peaks and dips, are left out.", "A reflectance is a flat surface's at normal incidence, and the colour is that of its mirror reflection in daylight. They and ε are means over polarisations. The film is free-standing and has that mean ε, and the sunlight is AM1.5G. The sphere is far smaller than the wavelength, and a value for a range is a mean over photon energy.", "The lowest plasmon is taken as the first energy at which ε₁ rises through zero with an ε₂ under 2, or under 5 if that zero is sharp. The strongest peak of energy loss can lie far higher. Over 8 eV ε₁ often grazes zero, so the plasmon can be many eV wide, and another zero could have counted. Its energy hasn't been tested against measurement."], "values": {"unscreened_plasma_energy_of_free_electrons_eV": 2.88, "least_unscreened_plasma_energy_over_polarisations_eV": 2.75, "polarisation_of_plasmon_and_onset": "along c", "lowest_plasmon_eV": 16.43, "interband_onset_eV": null, "reflectance_percent": {"450 nm": 52, "550 nm": 58, "633 nm": 65, "650 nm": 64}, "permittivity_at_633_nm": {"ε1": -5.7, "ε2": 32}, "interband_ε2": {"0.5 eV": 18, "0.75 eV": 23, "1 eV": 36, "1.25 eV": 43, "1.5 eV": 42, "2 eV": 30, "3 eV": 14, "5 eV": 9.1}, "plasmonic_quality_−ε1/ε2_at_633_nm": 0.18, "colour_CIELAB": {"L*": 81, "a*": 3, "b*": 7, "C*": 7}, "sunlight_absorbed_by_an_opaque_piece_percent": 42, "daylight_through_a_10_nm_film_percent": 20, "width_of_hyperbolic_range_eV": 0.0, "absorption_of_a_small_sphere_in_water_um2_per_um3": {"400 to 700 nm": 14, "700 to 1350 nm": 3.0}, "mean_interband_ε2_from_800_to_2500_nm": 34}, "structure": {"cell": {"a": 3.637, "c": 6.374}, "sites": [["Sc", "1a", 0, 0, 0], ["Ni", "1c", 0.5, 0.5, 0], ["Ni", "4i", 0, 0.5, 0.2978], ["P", "1d", 0.5, 0.5, 0.5]], "relaxed_in": "r²SCAN", "starting_structure": "a calculated one from the Alexandria database"}, "ground_state": {"method": "r²SCAN", "program": "dft", "energy_above_hull_meV_per_atom": 65, "magnetic_order": "none"}, "notes_on_the_results": {"notes": ["The free electrons' plasma energy is 2.88 eV (2.7 across c and 3.1 along c). The plasmon is given for light polarised along c, where the crystal conducts best. That polarisation's ε₁ first rises through zero at 0.45 eV, but with an ε₂ of 20 that is too damped to count as a plasmon. The lowest zero that is sharp, or has little loss, is the plasmon at 16.43 eV.", "Up to 8 eV, the mean ε₂ of the transitions between bands has a local peak of 45 at 1.4 eV. For light polarised along c, the ε₂ of the transitions between bands is already over 1 at 0.3 eV, the lowest energy that is looked at, so no onset is given. A clear window, in which it stays under 1 just above the plasmon, is looked for only where the plasmon lies under 5 eV.", "At 633 nm, by axis, ε is −9.3 + 32i across c and 1.4 + 34i along c. Depending on the polarisation, it reflects 66% across c and 61% along c, a contrast of 5 points.", "The absorption of a small sphere of it in water has no strong, clear peak between 0.5 and 5 eV, but rises to 54 μm² per μm³ by 5 eV. The sphere's plasmon needs ε₁ near −3.5 and a small ε₂.", "From 4.32 eV to 4.71 eV, ε₁ is negative for one polarisation and positive for another, and that is the widest of several such stretches. But to count as hyperbolic it has to be larger in size than ε₂ in both, and no such range is 0.05 eV wide. Within that stretch it comes nearest at 4.56 eV, where ε is −2.3 + 12i across c and 1.7 + 10i along c."]}, "run_times": {"this_property": ["r²SCAN single point with independent-particle optics (7 atoms, 720 k-points, 180-point k-mesh for the optics, 112 bands, k·p interpolation between the k-points): 54 s on 4 vCPUs (AMD EPYC)."]}}